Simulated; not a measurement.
{"formula": "Mg14ZnVO16", "space_group": "P4/mmm", "property": "altermagnetism and spin splitting", "method": {"name": "r²SCAN+U (U = 1 eV on V)", "program": "dft", "known_error": "Its classing of a given order agreed with a second analysis for all 137 antiferromagnets in our tests, so it is as sure as the calculated order and structure."}, "notes": ["The remaining notes are on the crystal's structure and ground state.", "In our tests on oxides, the gap in r²SCAN with a U missed measured ones by 0.5 eV on average, and was about as often too wide as too narrow.", "r²SCAN+U can choose the wrong magnetic order, or give one to a crystal that really has none."], "values": {"is_altermagnet": false, "largest_spin_moment_within_a_sphere_μB": 2.19}, "structure": {"cell": {"a": 8.436, "c": 4.22}, "sites": [["Mg", "2e", 0, 0.5, 0.5], ["Mg", "4k", 0.2494, 0.2494, 0.5], ["Mg", "4l", 0.2499, 0, 0], ["Mg", "4n", 0.249, 0.5, 0], ["Zn", "1b", 0, 0, 0.5], ["V", "1d", 0.5, 0.5, 0.5], ["O", "1a", 0, 0, 0], ["O", "1c", 0.5, 0.5, 0], ["O", "2f", 0, 0.5, 0], ["O", "4j", 0.2499, 0.2499, 0], ["O", "4m", 0.2525, 0, 0.5], ["O", "4o", 0.2454, 0.5, 0.5]], "relaxed_in": "r²SCAN+U (U = 1 eV on V)", "starting_structure": "a calculated one from the Materials Project"}, "ground_state": {"method": "r²SCAN+U", "program": "dft", "energy_above_hull_meV_per_atom": 25, "magnetic_order": "antiferromagnetic"}, "notes_on_the_results": {"notes": ["In the calculated order, spins are opposed in all of the V–V pairs at 4.22 Å. The real crystal's pattern can be another.", "It isn't an altermagnet, since a translation takes one spin's atoms to the other's, which makes the two spins' bands the same at every k-point. None of the orders that were searched is one."]}}